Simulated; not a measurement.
{"formula": "Sr2SnO4", "space_group": "I4/mmm", "property": "point defect", "of": {"defect": "Li on Sr's site"}, "method": {"name": "r²SCAN supercell at one k-point, searched from several starting structures in PBEsol, corrected for its size, and set against HSE06's band edges", "program": "VASP 6.6.1, with our DFT code for the band edges and the permittivity, and pydefect 0.10.1 for the correction", "known_error": "Twenty-four acceptors' levels were 0.26 eV from measured ones on average, and mostly too deep, and localised holes were up to 0.8 eV too deep; formation energies were 0.5 eV off for Schottky and Frenkel pairs, nearly all in halides, and a like calculation of neutral oxygen vacancies was 0.8 eV off."}, "notes": ["Charges from +1 to −1 were calculated, in a supercell of 63 atoms whose images lie 10.7 Å apart. There, at one mean-value k-point, away from Γ, VASP relaxed eight defect structures with PBEsol, and then, with r²SCAN, the best at each charge that the defect held. A relaxation stops, often at its first step in the second functional, once it is predicted to gain under 4 meV more in the first or 8 meV in the second, and that gain is counted. One that runs out of steps may have up to 50 meV left. The size correction (after Kumagai and Oba) uses a static permittivity of 12 to 28 by axis.", "The remaining notes are on the crystal's structure and ground state.", "The gap in r²SCAN is typically 20 to 30% too narrow, by our tests."], "caution": "Some of these results are doubtful; see the notes after them.", "values": {"host_band_gap_eV": 4.51, "stable_charges": [1, 0, -1], "transition_levels": [{"charges": "+1/0", "above_valence_band_eV": null, "below_conduction_band_eV": null}, {"charges": "0/-1", "above_valence_band_eV": 1.17, "below_conduction_band_eV": 3.34, "kind": "hole localised at the defect"}], "formation_energy_with_fermi_level_at_valence_band_top_eV": {"+1": 1.75, "0": 2.16, "-1": 3.33}, "formation_energy_with_fermi_level_in_mid_gap_eV": 1.08, "growth_for_these_energies": {"favours_the_defect": "most", "chemical_potentials_from_elements_at_0_K_eV": {"Li": -2.46, "Sr": -4.91}, "in_equilibrium_with": ["O₂ gas at 1000 K and 1 bar", "solid Sr₃Sn₂O₇ from the Materials Project", "solid Li₈SnO₆ from the Materials Project"]}, "unpaired_electrons": {"+1": 0, "0": 1, "-1": 0}, "capture_of_a_carrier": {"charge_before": 0, "captures": "electron", "zero_phonon_line_eV": 3.34, "relaxation_energy_eV": 1.28, "mean_phonon_energy_meV": 44, "huang_rhys_factor": 29.3, "classical_barrier_to_nonradiative_capture_eV": 0.83, "emission_peak_if_radiative_eV": 2.06, "emission_width_at_300_K_eV": 0.67}}, "structure": {"cell": {"a": 4.057, "c": 12.622}, "sites": [["Sr", "4e", 0, 0, 0.3537], ["Sn", "2a", 0, 0, 0], ["O", "4c", 0, 0.5, 0], ["O", "4e", 0, 0, 0.1633]], "relaxed_in": "r²SCAN", "starting_structure": "a calculated one from the Materials Project"}, "ground_state": {"method": "r²SCAN", "program": "our DFT code", "energy_above_hull_meV_per_atom": 6, "magnetic_order": "none"}, "notes_on_the_results": {"notes": ["Aligned by the mean electrostatic potential, HSE06's valence-band top lies 0.77 eV below r²SCAN's, and its conduction-band bottom 0.14 eV above r²SCAN's, whose gap is 3.60 eV with the supercell's settings. These values leave out spin–orbit coupling, which hardly changes the ground state's gap. Unless it is said below, a deep level stays put while those edges move, so its depth changes by that edge's shift.", "The level (+1/0) isn't settled, since if the localised hole comes out too deep, it comes out too near the valence band. The crossing (+1/−1) doesn't depend on that, and lies 0.79 eV above the valence-band top. At the level (0/−1) the hole is localised on a single O (one with 1 Sn and 4 Sr neighbours). Its energy is taken from the orbital that it empties, in the distorted cell with that orbital filled, since r²SCAN would spread it out, and moves with the valence-band top from r²SCAN to HSE06.", "At a charge of −1, it has 4 O at 2.03 to 2.46 Å, where Sr had 9 O at 2.40 to 2.88 Å (of which 5 O are now 2.96 to 3.33 Å away), and lies 0.5 Å off the site. At a charge of +1, it has 4 O at 2.01 to 2.17 Å, where Sr had 9 O at 2.40 to 2.88 Å (of which 5 O are now 3.37 to 3.73 Å away), and lies 0.8 Å off the site, and one O atom has moved 1.2 Å off its site. At a charge of 0 the defect has the localised hole. 74% of its orbital is on one O, with 16% on another O nearby. The first O's bond to Sn, of 2.06 Å, lengthens by 0.05 Å, and its 4 bonds to Sr, of 2.77 Å, change by between −0.09 and +0.51 Å. The O moves 0.38 Å relative to those neighbours.", "At a charge of 0 the defect can capture an electron from the conduction-band bottom, which frees 3.34 eV. The atoms then move, by 6.2 amu^½ Å in mass-weighted distance, and give 1.28 eV to phonons, so the emission peaks at 2.06 eV. Of that relaxation, 0.35 eV is the correction for the cell's size, mostly for the ions' polarisation beyond it. The motion and its forces are only those within the cell. By the forces that set off that motion, the phonons' mean energy is 44 meV, and so the Huang–Rhys factor is 29. That makes the band 0.56 eV wide at half its height in the cold, and 0.67 eV at 300 K. The two states' parabolas cross 0.83 eV up, which is the classical barrier to capture without light. Any error in HSE06's gap passes into these energies. Stiff modes rule the phonons' mean energy, so the Huang–Rhys factor is a lower bound. In our tests in GaN, this method's emission peaks were 0.15 to 0.9 eV too low.", "By this method a hole also traps itself in the perfect crystal, by 0.68 eV, so no more than the rest of its depth binds it to the defect.", "These numbers aren't settled, and are only for information. Counted from the valence-band top, the runs put the level (+1/0) at 0.41 eV.", "O₂ is taken as no richer than at 1000 K and 1 bar, and all else is at 0 K. With the Fermi level less than 1.18 eV below the conduction-band bottom its energy is below zero, so it would form until it had pushed the Fermi level back.", "Places off the site weren't searched at a charge of −1, and so small an ion may lie lower at one. This Li has no valence electron left to give once the defect's charge is −1, so at +1 the further holes are on the host's atoms, some of which may have formed a new bond. Only the nearest neighbours are listed, so longer bonds may be left out. HSE06 often makes so wide a gap too narrow, by a few tenths of an eV or, in the widest, by over 2 eV, so levels may lie further from one edge or both than is given, and one just inside the true gap may be missed. The edges' error also passes into the formation energies of charged states, and of those with a shallow or localised carrier.", "The remaining notes are on the crystal's structure and ground state.", "The crystal lies 6 meV per atom above another structure of this formula, one from the Materials Project in space group P4_2/ncm."]}, "run_times": {"this_property": ["Our DFT code, r²SCAN single point (7 atoms, 100 k-points): 3 s on 4 vCPUs (AMD EPYC).", "Our DFT code, HSE06 single point with band energies (7 atoms, 75 k-points, bands at 2 k-points): 16 s on 16 vCPUs (AMD EPYC).", "Our DFT code, r²SCAN single point with band energies (7 atoms, 243 k-points, bands at 4 k-points): 4 s on 4 vCPUs (AMD EPYC).", "Our DFT code, r²SCAN DFPT Γ-point phonons, permittivity and Born charges with their ground state (7 atoms, 100 k-points, further k-points of its own for the field's response): 16 s on 4 vCPUs (AMD EPYC).", "pydefect, finite-size charge corrections, 16 runs: 2 to 3 s each on 4 vCPUs (AMD EPYC), summing to 41 s.", "Its runs, timed or not, include those on the perfect crystal, and any on an element, but not those behind its hull of competing phases."]}}